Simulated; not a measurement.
{"formula": "Mg4SnBi", "space_group": "C2/c", "property": "optical response and colour of a metal", "method": {"name": "r²SCAN", "program": "dft", "known_error": "In our tests on 21 metals, its reflectance near 633 nm missed the measured one by 4 percentage points in the median, but by 19 to 28 in copper, TiN and AuAl₂, and in an earlier test by 38 in VN."}, "notes": ["The spectrum is that of independent particles, without local fields or spin–orbit coupling. The free electrons' damping isn't calculated, but taken as 0.1 eV. The transitions between bands are smeared by 0.1 eV, and their lifetimes, which would smooth peaks and dips, are left out.", "A reflectance is a flat surface's at normal incidence, and the colour is that of its mirror reflection in daylight. They and ε are means over polarisations. The film is free-standing and has that mean ε, and the sunlight is AM1.5G. The sphere is far smaller than the wavelength, and a value for a range is a mean over photon energy.", "The lowest plasmon is taken as the first energy at which ε₁ rises through zero with an ε₂ under 2, or under 5 if that zero is sharp. The strongest peak of energy loss can lie far higher. Over 8 eV ε₁ often grazes zero, so the plasmon can be many eV wide, and another zero could have counted. Its energy hasn't been tested against measurement."], "values": {"unscreened_plasma_energy_of_free_electrons_eV": 4.13, "least_unscreened_plasma_energy_over_polarisations_eV": 3.77, "polarisation_of_plasmon_and_onset": "in the direction in which the crystal conducts best", "lowest_plasmon_eV": 12.37, "interband_onset_eV": null, "reflectance_percent": {"450 nm": 61, "550 nm": 60, "633 nm": 52, "650 nm": 51}, "permittivity_at_633_nm": {"ε1": 17, "ε2": 25}, "interband_ε2": {"0.5 eV": 24, "0.75 eV": 9.4, "1 eV": 7.9, "1.25 eV": 12, "1.5 eV": 18, "2 eV": 27, "3 eV": 17, "5 eV": 4.0}, "colour_CIELAB": {"L*": 81, "a*": -4, "b*": -2, "C*": 5}, "sunlight_absorbed_by_an_opaque_piece_percent": 46, "daylight_through_a_10_nm_film_percent": 13, "width_of_hyperbolic_range_eV": 0.0, "absorption_of_a_small_sphere_in_water_um2_per_um3": {"400 to 700 nm": 10, "700 to 1350 nm": 5.3}, "mean_interband_ε2_from_800_to_2500_nm": 12}, "structure": {"cell": {"a": 10.02, "b": 10.267, "c": 7.847, "beta": 129.62}, "sites": [["Mg", "8f", 0.1176, 0.1167, 0.4985], ["Mg", "8f", 0.1768, 0.3651, 0.7645], ["Sn", "4e", 0, 0.8706, 0.25], ["Bi", "4e", 0, 0.3782, 0.25]], "relaxed_in": "r²SCAN", "starting_structure": "a calculated one from the Alexandria database"}, "ground_state": {"method": "r²SCAN", "program": "dft", "energy_above_hull_meV_per_atom": 129, "magnetic_order": "none"}, "notes_on_the_results": {"notes": ["The free electrons' plasma energy is 4.13 eV (4.6 along b, 3.9 at 11° from a and 3.8 at 50° from c). The plasmon is given for light polarised in the direction in which the crystal conducts best. That polarisation's ε₁ first rises through zero at 0.95 eV, but with an ε₂ of 8.6 that is too damped to count as a plasmon. The lowest zero that is sharp, or has little loss, is the plasmon at 12.37 eV.", "Up to 8 eV, the mean ε₂ of the transitions between bands has a local peak of 34 at 2.2 eV. For light polarised in the direction in which the crystal conducts best, the ε₂ of the transitions between bands is already over 1 at 0.3 eV, the lowest energy that is looked at, so no onset is given. A clear window, in which it stays under 1 just above the plasmon, is looked for only where the plasmon lies under 5 eV.", "At 633 nm, depending on the polarisation, the reflectance runs from 50 to 56%, a contrast of 6 points.", "Between 0.5 and 5 eV, a small sphere of it in water absorbs with its most prominent peak at 0.91 eV, where its cross-section for each volume is 9.3 μm² per μm³ and ε is −2.9 + 8.6i for the polarisation that absorbs most. By 5 eV that cross-section has risen further, to 99. The sphere's plasmon needs ε₁ near −3.5 and a small ε₂.", "From 2.25 eV to 2.56 eV, ε₁ is negative for one polarisation and positive for another, and that is the widest of several such stretches. But to count as hyperbolic it has to be larger in size than ε₂ in both, and no such range is 0.05 eV wide. Within that stretch it comes nearest at 2.31 eV, where ε is −5.0 + 37i along b and 3.8 + 28i at 18° from a."]}, "run_times": {"this_property": ["r²SCAN single point with independent-particle optics (12 atoms, 200 k-points, 100-point k-mesh for the optics, 157 bands, k·p interpolation between the k-points): 31 s on 16 vCPUs (AMD EPYC)."]}}